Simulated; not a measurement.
{"formula": "YPt2Zn5", "space_group": "Immm", "property": "electric field gradients and quadrupole couplings", "method": {"name": "r²SCAN", "program": "dft", "known_error": "These runs use's own PAW data, which differ from the ground state's."}, "notes": ["The gradients are for atoms at rest. Vzz is the tensor's principal value of largest size. A coupling is the size of eQVzz/h, for the isotope's tabulated quadrupole moment Q (Stone, IAEA, INDC(NDS)-0833, 2021). A site's number counts its element's sites in the structure's order.", "Spin–orbit coupling is left out, which can move the gradients at and beside Pt. In our tests it moved some heavy elements' by next to nothing, and Bi's in Bi₂Se₃ by over half.", "We haven't compared a gradient at Pt with measurement, so the known error doesn't cover it."], "caution": "Some of these results are doubtful; see the notes after them.", "structure": {"cell": {"a": 3.783, "b": 7.479, "c": 9.692}, "sites": [["Y", "2a", 0, 0, 0], ["Pt", "4j", 0.5, 0, 0.238], ["Zn", "2d", 0.5, 0, 0.5], ["Zn", "8l", 0, 0.1869, 0.3574]], "relaxed_in": "r²SCAN", "starting_structure": "a calculated one from the Alexandria database"}, "values": {"sites": {"Y": {"Vzz_1e21_V_per_m2": 12.7, "asymmetry": 0.06}, "Pt": {"Vzz_1e21_V_per_m2": -14.6, "asymmetry": 0.9, "Vzz_axis": "along c (towards a neighbouring Zn)"}, "Zn1": {"Vzz_1e21_V_per_m2": -8.87, "asymmetry": 0.12, "isotope": "67Zn", "quadrupole_coupling_size_MHz": 26.2, "highest_NQR_line_MHz": 7.82}, "Zn2": {"Vzz_1e21_V_per_m2": -4.04, "asymmetry": 0.3, "isotope": "67Zn", "quadrupole_coupling_size_MHz": 11.9, "highest_NQR_line_MHz": 3.51}}}, "ground_state": {"method": "r²SCAN", "program": "dft", "energy_above_hull_meV_per_atom": 62, "magnetic_order": "none"}, "notes_on_the_results": {"notes": ["By Löwdin's projections in the DFT code, Pt's d orbitals hold 9.33 electrons, and dxy + dx²−y² − (dxz + dyz)/2 − dz² is +0.05, with z along the axis of Vzz. These counts move charge from anions to cations, so they compare only between sites with like neighbours, and to about 0.03 electron. A positive imbalance makes Vzz more positive, but uneven p orbitals, which aren't counted, often outweigh it.", "The gradient at Pt is what is left of large parts that cancel.", "At Y, Zn1 and Zn2, a coarser mesh of k-points may change the gradient by up to a quarter, or by 0.04 × 10²¹ V/m² where it is small.", "Where the asymmetry is near 1, Vzz's sign and axis say little."]}, "run_times": {"this_property": ["r²SCAN single point with electric field gradients (8 atoms, 3,024 k-points): 57 s on 4 vCPUs (Intel Xeon).", "r²SCAN single point with electric field gradients on a coarser k-mesh as a check (8 atoms, 1,728 k-points): 40 s on 4 vCPUs (Intel Xeon).", "r²SCAN single point (8 atoms, 640 k-points): 33 s on 4 vCPUs (AMD EPYC).", "Together these used 8.7 vCPU-minutes."]}}